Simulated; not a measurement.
{"formula": "Rb4OsO4", "space_group": "I4/m", "property": "Mössbauer parameters", "of": {"nucleus": "189Os"}, "method": {"name": "r²SCAN", "program": "dft", "known_error": "These runs use the DFT code's usual PAW data, as the ground state did."}, "notes": ["The parameters are for atoms at rest. Velocities are for the γ ray of 36.2 keV. The coupling is eQVzz, for the ground level's tabulated quadrupole moment Q of +860 mb (Stone, IAEA, INDC(NDS)-0833, 2021).", "The hyperfine field rests on the calculated magnetic order, leaves out its orbital and dipolar parts, which can be as large, and isn't given as a value. It has hardly been tested at this nucleus, and may be several times off.", "The isomer shift is against a source of ¹⁸⁹Ir, from the density at the nucleus by a straight line that is fitted to the measured shifts of 5 sites. So few sites, none of them in an alloy, make the known error itself unsure, and three of them are complex ions, which we calculated in salts of our own choice. We haven't compared this nucleus's calculated couplings with measured ones.", "Spin–orbit coupling is left out, which can move the gradients at and beside Os. In our tests it moved some heavy elements' by next to nothing, and Bi's in Bi₂Se₃ by over half.", "The gradients are those of the magnetic state, whose order, uneven filling of the orbitals or slight distortion can give a site a gradient or an asymmetry that the structure's symmetry forbids.", "The gradient at Os depends on how its open d shell is filled, which spin–orbit coupling, left out here, can change. In our tests on four salts of Fe with nearly degenerate d orbitals, the splittings were mostly 1.6 to 3 times too large.", "The remaining notes are on the crystal's structure and ground state.", "With spin–orbit coupling a gap in r²SCAN is usually too narrow, so it needn't be nearer the real one than the gap without.", "The magnetic orders were compared without spin–orbit coupling, which is strong on Os, and can change which is lowest.", "r²SCAN can choose the wrong magnetic order, or give one to a crystal that really has none."], "caution": "The crystal's structure or ground state is in some doubt; see the notes after the results.", "values": {"sites": {"Os": {"isomer_shift_mm_per_s": -1.88, "quadrupole_coupling_mm_per_s": 21.31, "Vzz_1e21_V_per_m2": 29.9, "asymmetry": 0, "Vzz_axis": "along c", "contact_hyperfine_field_T": null}}}, "structure": {"cell": {"a": 8.12, "c": 5.68}, "sites": [["Rb", "8h", 0.2067, 0.4071, 0], ["Os", "2a", 0, 0, 0], ["O", "8h", 0.0709, 0.777, 0]], "relaxed_in": "r²SCAN", "starting_structure": "a calculated one from the Alexandria database"}, "ground_state": {"method": "r²SCAN", "program": "dft", "energy_above_hull_meV_per_atom": 0, "magnetic_order": "antiferromagnetic"}, "notes_on_the_results": {"notes": ["At Os the calculation gives a contact hyperfine field of size 20.8 T.", "By Löwdin's projections in the DFT code, Os's d orbitals hold 6.07 electrons, and dxy + dx²−y² − (dxz + dyz)/2 − dz² is −1.18, with z along the axis of Vzz. These counts move charge from anions to cations, so they compare only between sites with like neighbours, and to about 0.03 electron. A positive imbalance makes Vzz more positive, but uneven p orbitals, which aren't counted, often outweigh it.", "The remaining notes are on the crystal's structure and ground state.", "Without a U, the gap in r²SCAN of a compound with moments on an open d shell can be several times too narrow."]}, "run_times": {"this_property": ["r²SCAN single point with electric field gradients (18 atoms, 128 k-points, spin-polarised): 56 s on 16 vCPUs (Intel Xeon).", "r²SCAN single point (18 atoms, 128 k-points, spin-polarised): 64 s on 16 vCPUs (Intel Xeon).", "Together these used 32 vCPU-minutes."]}}